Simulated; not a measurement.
{"formula": "YIn3Br6", "space_group": "P2_1/c", "property": "Bader charges", "method": {"name": "r²SCAN+rVV10, with Bader's analysis of the density", "program": "our DFT code", "known_error": "In our tests on over 100 crystals, our DFT code's and VASP's mean charges of an element differed by 0.01 e in the median, and by about 0.3 e at most, in perchlorates, where our DFT code's match a calculation with all the electrons."}, "notes": ["A Bader charge is not an oxidation state: in a salt it's usually smaller, and in an alloy it also counts how the atoms share the space.", "Our own script averages the atoms' charges, and gives any maximum of the density on a bond between two like atoms of a non-metal or metalloid to those atoms.", "The remaining notes are on the crystal's structure and ground state.", "The gap of a halide in r²SCAN+rVV10 is typically 25 to 35% too narrow, by our tests."], "structure": {"cell": {"a": 7.279, "b": 8.685, "c": 12.313, "beta": 119.36}, "sites": [["Y", "2a", 0, 0, 0], ["In", "2d", 0.5, 0, 0.5], ["In", "4e", 0.3087, 0.0927, 0.761], ["Br", "4e", 0.0798, 0.069, 0.2408], ["Br", "4e", 0.2232, 0.7243, 0.0791], ["Br", "4e", 0.3663, 0.1559, 0.0431]], "relaxed_in": "r²SCAN+rVV10", "starting_structure": "a calculated one from the Open Quantum Materials Database"}, "values": {"mean_charges_e": {"Y": 2.08, "In": 0.75, "Br": -0.72}, "mean_basin_volumes_Å3": {"Y": 14.7, "In": 30.8, "Br": 38.6}}, "ground_state": {"method": "r²SCAN+rVV10", "program": "our DFT code", "energy_above_hull_meV_per_atom": 32, "magnetic_order": "none"}, "run_times": {"this_property": ["Our DFT code, r²SCAN+rVV10 single point with Bader charges (20 atoms, 60 k-points): 21 s on 16 vCPUs (Intel Xeon)."]}}